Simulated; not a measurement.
{"formula": "C13H14Cl2N2Zn", "space_group": "P2_1/m", "property": "spin–orbit splittings at the band edges", "method": {"name": "r²SCAN with spin–orbit coupling", "program": "dft", "known_error": "In our tests on 11 semiconductors with no atom heavier than tellurium, r²SCAN's split-off energies were typically 5% under the measured ones (in Carrier and Wei, arXiv:cond-mat/0403409), while its gaps are usually too narrow, and its spin splittings have had only one test against measurement (Sakano et al., arXiv:1205.3005)."}, "notes": ["The bands, and so the gap, were made self-consistent with spin–orbit coupling, with no atom moved.", "The crystal has an inversion, which with time reversal keeps every level twofold, so no band's spins are split.", "Coordinates of k are in the reciprocal axes of the conventional cell.", "The remaining notes are on the crystal's structure and ground state.", "The gap in r²SCAN+rVV10 is typically 20 to 30% too narrow, by our tests."], "values": {"r²SCAN_gap_without_the_coupling_eV": 3.96, "r²SCAN_gap_with_the_coupling_eV": 3.96, "valence_top_at": "near k = (0.1, 0, −0.27)", "conduction_bottom_at": "Γ", "valence_spin_splitting_meV": 0, "valence_spin_splitting_coefficient_α_eV_Å": 0, "conduction_spin_splitting_meV": 0, "conduction_spin_splitting_coefficient_α_eV_Å": 0}, "structure": {"cell": {"a": 5.029, "b": 12.761, "c": 10.31, "beta": 93.26}, "sites": [["N", "4f", 0.2572, 0.1177, 0.2383], ["H", "2e", 0.0278, 0.25, 0.8368], ["H", "2e", 0.8882, 0.25, 0.676], ["H", "4f", 0.032, 0.1454, 0.0681], ["H", "4f", 0.1807, 0.5794, 0.4489], ["H", "4f", 0.2697, 0.0058, 0.9055], ["H", "4f", 0.2883, 0.1546, 0.6037], ["H", "4f", 0.4174, 0.1485, 0.7672], ["H", "4f", 0.4604, 0.079, 0.41], ["Zn", "2e", 0.4751, 0.25, 0.2182], ["C", "2e", 0.0767, 0.25, 0.7347], ["C", "4f", 0.0583, 0.094, 0.1515], ["C", "4f", 0.0694, 0.0555, 0.7251], ["C", "4f", 0.1089, 0.5092, 0.8333], ["C", "4f", 0.1412, 0.5306, 0.3638], ["C", "4f", 0.2341, 0.151, 0.7051], ["C", "4f", 0.2969, 0.056, 0.343], ["Cl", "2e", 0.5574, 0.25, 0.007], ["Cl", "2e", 0.7689, 0.25, 0.3899]], "relaxed_in": "r²SCAN+rVV10", "starting_structure": "a measured one from the Crystallography Open Database"}, "ground_state": {"method": "r²SCAN+rVV10", "program": "dft", "energy_above_hull_meV_per_atom": 150, "magnetic_order": "none"}, "notes_on_the_results": {"notes": ["Without the coupling, neither edge is a threefold level that lies clear of the other bands, so no split-off energy is given.", "The remaining notes are on the crystal's structure and ground state.", "Its volume ends 7% smaller than in the measured structure from which it began. The calculation leaves out thermal and zero-point expansion."]}, "run_times": {"this_property": ["r²SCAN single point, 2 runs (64 atoms): 13 s (20 k-points) and 19 s (64 k-points) on 16 vCPUs (AMD EPYC).", "r²SCAN single point with band energies, 2 runs (64 atoms, 20 k-points): 17 s (bands at 40 k-points) and 27 s (bands at 44 k-points) on 16 vCPUs (AMD EPYC).", "r²SCAN+SOC single point with band energies (64 atoms, 20 k-points, with a search for the band edges over many further k-points): 43 s on 16 vCPUs (AMD EPYC).", "Together these used 32 vCPU-minutes."]}}